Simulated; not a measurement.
{"formula": "Ba3PdSb2", "space_group": "Pnma", "property": "Mössbauer parameters", "of": {"nucleus": "121Sb"}, "method": {"name": "r²SCAN+rVV10", "program": "dft", "known_error": "In our tests its isomer shifts missed 16 measured ones by 0.5 mm/s on average, and its quadrupole couplings missed 83 measured ones of various elements, three of them Sb's, by 10% in the median."}, "notes": ["The parameters are for atoms at rest. Velocities are for the γ ray of 37.13 keV. The coupling is eQVzz, for the ground level's tabulated quadrupole moment Q of −543 mb (Stone, IAEA, INDC(NDS)-0833, 2021). A site's number counts its element's sites in the structure's order.", "The isomer shift is against InSb, from the density at the nucleus by a straight line that is fitted to the measured shifts of 16 sites. In our tests that line put InSb itself at +0.47 mm/s, and not at zero. How well it ranks similar crystals hasn't been tested.", "Spin–orbit coupling is left out, which can move the gradients at and beside Sb. In our tests it moved some heavy elements' by next to nothing, and Bi's in Bi₂Se₃ by over half.", "The remaining notes are on the crystal's structure and ground state.", "Without spin–orbit coupling, a narrow gap in r²SCAN+rVV10 of a compound of Sb, Te, Hg or Tl can be too wide as well as too narrow."], "structure": {"cell": {"a": 13.512, "b": 4.901, "c": 12.976}, "sites": [["Ba", "4c", 0.0544, 0.25, 0.1214], ["Ba", "4c", 0.2236, 0.25, 0.7971], ["Ba", "4c", 0.3844, 0.25, 0.0514], ["Pd", "4c", 0.1215, 0.25, 0.3635], ["Sb", "4c", 0.2973, 0.25, 0.4876], ["Sb", "4c", 0.4782, 0.25, 0.8086]], "relaxed_in": "r²SCAN+rVV10", "starting_structure": "a calculated one from the Alexandria database"}, "values": {"sites": {"Sb1": {"isomer_shift_mm_per_s": 1.15, "quadrupole_coupling_mm_per_s": 5.28, "Vzz_1e21_V_per_m2": -12.1, "asymmetry": 0.79, "Vzz_axis": "along b"}, "Sb2": {"isomer_shift_mm_per_s": 1.24, "quadrupole_coupling_mm_per_s": -5.65, "Vzz_1e21_V_per_m2": 12.9, "asymmetry": 0.69, "Vzz_axis": "along b"}}, "mean_isomer_shift_mm_per_s": 1.2}, "ground_state": {"method": "r²SCAN+rVV10", "program": "dft", "energy_above_hull_meV_per_atom": 0, "magnetic_order": "none"}, "notes_on_the_results": {"notes": ["By Löwdin's projections, Sb1's valence shell holds 1.53 s and 3.92 p electrons, of which the p orbital along the axis of Vzz holds 1.35 electrons, and the two across it 1.28 each on average; Sb2's valence shell holds 1.49 s and 3.86 p electrons, of which the p orbital along the axis of Vzz holds 1.22 electrons, and the two across it 1.32 each on average. These counts move charge from anions to cations, so they compare only between sites with like neighbours, and to about 0.03 electron. In our tests an imbalance of under 0.2 electron followed the gradient poorly. In a few test crystals an s electron was worth about −19 mm/s of shift, and a p electron +1."]}, "run_times": {"this_property": ["r²SCAN+rVV10 single point with electric field gradients (24 atoms, 60 k-points): 29 s on 16 vCPUs (Intel Xeon).", "r²SCAN+rVV10 single point (24 atoms, 60 k-points): 80 s on 16 vCPUs (Intel Xeon).", "Together these used 29 vCPU-minutes."]}}